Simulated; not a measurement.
{"formula": "LaPtIn5", "space_group": "P4/mmm", "property": "optical response and colour of a metal", "method": {"name": "r²SCAN", "program": "dft", "known_error": "In our tests on 21 metals, its reflectance near 633 nm missed the measured one by 4 percentage points in the median, but by 19 to 28 in copper, TiN and AuAl₂, and in an earlier test by 38 in VN."}, "notes": ["The spectrum is that of independent particles, without local fields or spin–orbit coupling. The free electrons' damping isn't calculated, but taken as 0.1 eV. The transitions between bands are smeared by 0.1 eV, and their lifetimes, which would smooth peaks and dips, are left out.", "A reflectance is a flat surface's at normal incidence, and the colour is that of its mirror reflection in daylight. They and ε are means over polarisations. The film is free-standing and has that mean ε, and the sunlight is AM1.5G. The sphere is far smaller than the wavelength, and a value for a range is a mean over photon energy.", "r²SCAN misplaces the f levels of La, so the transitions from or to them are unreliable.", "The lowest plasmon is taken as the first energy at which ε₁ rises through zero with an ε₂ under 2, or under 5 if that zero is sharp. The strongest peak of energy loss can lie far higher. Over 8 eV ε₁ often grazes zero, so the plasmon can be many eV wide, and another zero could have counted. Its energy hasn't been tested against measurement."], "values": {"unscreened_plasma_energy_of_free_electrons_eV": 5.28, "least_unscreened_plasma_energy_over_polarisations_eV": 4.4, "polarisation_of_plasmon_and_onset": "across c", "lowest_plasmon_eV": 11.95, "interband_onset_eV": null, "reflectance_percent": {"450 nm": 59, "550 nm": 63, "633 nm": 66, "650 nm": 66}, "permittivity_at_633_nm": {"ε1": -9.4, "ε2": 26}, "interband_ε2": {"0.5 eV": 49, "0.75 eV": 32, "1 eV": 28, "1.25 eV": 27, "1.5 eV": 26, "2 eV": 25, "3 eV": 12, "5 eV": 7.0}, "plasmonic_quality_−ε1/ε2_at_633_nm": 0.36, "colour_CIELAB": {"L*": 84, "a*": 1, "b*": 4, "C*": 4}, "sunlight_absorbed_by_an_opaque_piece_percent": 36, "daylight_through_a_10_nm_film_percent": 21, "width_of_hyperbolic_range_eV": 0.0, "absorption_of_a_small_sphere_in_water_um2_per_um3": {"400 to 700 nm": 15, "700 to 1350 nm": 4.8}, "mean_interband_ε2_from_800_to_2500_nm": 31}, "structure": {"cell": {"a": 4.759, "c": 7.618}, "sites": [["La", "1a", 0, 0, 0], ["Pt", "1b", 0, 0, 0.5], ["In", "1c", 0.5, 0.5, 0], ["In", "4i", 0, 0.5, 0.3034]], "relaxed_in": "r²SCAN", "starting_structure": "a calculated one from the Alexandria database"}, "ground_state": {"method": "r²SCAN", "program": "dft", "energy_above_hull_meV_per_atom": 0, "magnetic_order": "none"}, "notes_on_the_results": {"notes": ["The free electrons' plasma energy is 5.28 eV (5.7 across c and 4.4 along c). The plasmon is given for light polarised across c, where the crystal conducts best. With the transitions between bands, the lowest plasmon lies at 11.95 eV, where that polarisation's ε₁ rises through zero and ε₂, with the free electrons' part, is 0.47.", "For light polarised across c, the ε₂ of the transitions between bands is already over 1 at 0.3 eV, the lowest energy that is looked at, so no onset is given. A clear window, in which it stays under 1 just above the plasmon, is looked for only where the plasmon lies under 5 eV.", "The absorption of a small sphere of it in water has no strong, clear peak between 0.5 and 5 eV, but rises to 76 μm² per μm³ by 5 eV. The sphere's plasmon needs ε₁ near −3.5 and a small ε₂.", "From 0.94 eV to 1.84 eV, ε₁ is negative for one polarisation and positive for another. But to count as hyperbolic it has to be larger in size than ε₂ in both, and no such range is 0.05 eV wide. Within that stretch it comes nearest at 1.47 eV, where ε is −5.0 + 26i across c and 5.7 + 30i along c."]}, "run_times": {"this_property": ["r²SCAN single point with independent-particle optics (7 atoms, 384 k-points, 66 empty bands): 15 min on 4 vCPUs (AMD EPYC)."]}}